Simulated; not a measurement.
{"series": "on several surfaces: first ZrCp(NMe₂)₃ binds at X–H and loses NMe₂ as HNMe₂; and in this step NH₃ replaces the grafted group's NMe₂ with NH₂, releasing HNMe₂", "what_changes": "the surface", "about": "These values are gathered from the members' own records, and the series may have further members that aren't given here. A pair of members is compared in the methods that have both. The methods disagree on it if two put it in opposite orders, each by more than any stated margin, and it's otherwise too close to tell if one is within that margin. Signs are counted likewise. A percentage is null where the mean size is within the margin. Agreement between methods doesn't show that they're right.", "quantities": [{"quantity": "the saddle's energy from the gas, in eV", "methods_and_checks": [{"for": ["α-cristobalite SiO₂(101) with 4.9 single silanols per nm²"], "about": "Plane-wave PAW DFT on slabs in the DFT code, with no zero-point terms. A learned potential proposed the structures, r²SCAN+rVV10 converged them, and any other method is a single point on those. This sort of step missed our check against measurements. Against 4 measured apparent activation energies, of silanes with silica's OH and of water with Al–CH₃, with zero-point terms added, r²SCAN+rVV10 was off by 0.27 eV on average (31% of their mean size), and too low in 2. On the same structures the error was 0.26 eV (30%) in HSE06-D3(BJ), 0.28 eV (33%) in rev-vdW-DF2, 0.48 eV (56%) in RPBE. Of 5 differences over 0.3 eV between those cases, r²SCAN+rVV10 had the right sign in 3, and was off by 0.45 eV (55%) on average. One reference was measured in supercritical CO₂, and one is our slope through two measured rates. No barrier of a metal precursor, or on a nitride, was checked. As a rough test of energies, one molecule's ligand exchanges in r²SCAN+rVV10 released this share of a whole cycle's measured heat, which includes the film's condensation: 72% for Al₂O₃. RPBE has no dispersion term, so can put a state that dispersion binds, as it does a large adsorbed molecule, far too high. The methods' agreement is therefore also counted without it."}, {"for": ["β-Si₃N₄(0001) with 6.0 NH₂ and 6.0 NH per nm²"], "about": "Plane-wave PAW DFT on slabs in the DFT code, with no zero-point terms. A learned potential proposed the structures, r²SCAN+rVV10 converged them, and any other method is a single point on those. This sort of step missed our check against measurements. Against 4 measured apparent activation energies, of silanes with silica's OH and of water with Al–CH₃, with zero-point terms added, r²SCAN+rVV10 was off by 0.27 eV on average (31% of their mean size), and too low in 2. On the same structures the error was 0.26 eV (30%) in HSE06-D3(BJ), 0.28 eV (33%) in rev-vdW-DF2, 0.48 eV (56%) in RPBE. Of 5 differences over 0.3 eV between those cases, r²SCAN+rVV10 had the right sign in 3, and was off by 0.45 eV (55%) on average. One reference was measured in supercritical CO₂, and one is our slope through two measured rates. No barrier of a metal precursor, or on a nitride, was checked. As a rough test of energies, one molecule's ligand exchanges in r²SCAN+rVV10 released this share of a whole cycle's measured heat, which includes the film's condensation: 72% for Al₂O₃. RPBE has no dispersion term, so can put a state that dispersion binds, as it does a large adsorbed molecule, far too high. The methods' agreement is therefore also counted without it. A value “on a cluster” is a hybrid's on the slab, corrected to the named method on a cluster that is cut from it, and so isn't independent of that hybrid's."}], "members": [{"member": "α-cristobalite SiO₂(101) with 4.9 single silanols per nm²", "note": "Its own record lists a doubt. Its path starts with a bond already parted, so its barrier may be only a later part's. Its barrier is out of a deeper well, in which a bond has already changed.", "r²SCAN+rVV10": -0.16, "HSE06-D3(BJ)": -0.01, "rev-vdW-DF2": -0.04, "RPBE": 0.82, "ωB97M-V": -0.09}, {"member": "β-Si₃N₄(0001) with 6.0 NH₂ and 6.0 NH per nm²", "r²SCAN+rVV10": 0.34, "CCSD(T) on a cluster": 0.47, "HSE06-D3(BJ)": 0.45, "rev-vdW-DF2": 0.42, "RPBE": 0.98, "ωB97M-V": 0.46}], "agreement": {"margin": 0.03, "all methods but RPBE and CCSD(T) on a cluster": {"on_each_member's_sign": {"agree": 1, "disagree": 0, "too_close_to_tell": 1}, "on_each_pair's_order": {"agree": 1, "disagree": 0}}, "all methods": {"on_each_member's_sign": {"agree": 1, "disagree": 1}, "on_each_pair's_order": {"agree": 1, "disagree": 0}}, "HSE06-D3(BJ) against r²SCAN+rVV10": {"on_each_member's_sign": {"agree": 1, "disagree": 0, "too_close_to_tell": 1}, "on_each_pair's_order": {"agree": 1, "disagree": 0}, "mean_difference": 0.13, "mean_absolute_difference_as_percent_of_the_mean_size": 52.0, "mean_absolute_difference_in_changes_between_members_as_percent_of_their_mean_size": 8.0}, "rev-vdW-DF2 against r²SCAN+rVV10": {"on_each_member's_sign": {"agree": 2, "disagree": 0}, "on_each_pair's_order": {"agree": 1, "disagree": 0}, "mean_difference": 0.1, "mean_absolute_difference_as_percent_of_the_mean_size": 40.0, "mean_absolute_difference_in_changes_between_members_as_percent_of_their_mean_size": 8.0}, "ωB97M-V against r²SCAN+rVV10": {"on_each_member's_sign": {"agree": 2, "disagree": 0}, "on_each_pair's_order": {"agree": 1, "disagree": 0}, "mean_difference": 0.095, "mean_absolute_difference_as_percent_of_the_mean_size": 38.0, "mean_absolute_difference_in_changes_between_members_as_percent_of_their_mean_size": 10.0}, "RPBE against r²SCAN+rVV10": {"on_each_member's_sign": {"agree": 1, "disagree": 1}, "on_each_pair's_order": {"agree": 1, "disagree": 0}, "mean_difference": 0.81, "mean_absolute_difference_as_percent_of_the_mean_size": 324.0, "mean_absolute_difference_in_changes_between_members_as_percent_of_their_mean_size": 68.0}}}, {"quantity": "the adsorption energy, in eV", "methods_and_checks": [{"for": ["α-cristobalite SiO₂(101) with 4.9 single silanols per nm²"], "about": "Plane-wave PAW DFT on slabs in the DFT code, with no zero-point terms. A learned potential proposed the structures, r²SCAN+rVV10 converged them, and any other method is a single point on those. This sort of step missed our check against measurements. Against 4 measured apparent activation energies, of silanes with silica's OH and of water with Al–CH₃, with zero-point terms added, r²SCAN+rVV10 was off by 0.27 eV on average (31% of their mean size), and too low in 2. On the same structures the error was 0.26 eV (30%) in HSE06-D3(BJ), 0.28 eV (33%) in rev-vdW-DF2, 0.48 eV (56%) in RPBE. Of 5 differences over 0.3 eV between those cases, r²SCAN+rVV10 had the right sign in 3, and was off by 0.45 eV (55%) on average. One reference was measured in supercritical CO₂, and one is our slope through two measured rates. No barrier of a metal precursor, or on a nitride, was checked. As a rough test of energies, one molecule's ligand exchanges in r²SCAN+rVV10 released this share of a whole cycle's measured heat, which includes the film's condensation: 72% for Al₂O₃. RPBE has no dispersion term, so can put a state that dispersion binds, as it does a large adsorbed molecule, far too high. The methods' agreement is therefore also counted without it."}, {"for": ["β-Si₃N₄(0001) with 6.0 NH₂ and 6.0 NH per nm²"], "about": "Plane-wave PAW DFT on slabs in the DFT code, with no zero-point terms. A learned potential proposed the structures, r²SCAN+rVV10 converged them, and any other method is a single point on those. This sort of step missed our check against measurements. Against 4 measured apparent activation energies, of silanes with silica's OH and of water with Al–CH₃, with zero-point terms added, r²SCAN+rVV10 was off by 0.27 eV on average (31% of their mean size), and too low in 2. On the same structures the error was 0.26 eV (30%) in HSE06-D3(BJ), 0.28 eV (33%) in rev-vdW-DF2, 0.48 eV (56%) in RPBE. Of 5 differences over 0.3 eV between those cases, r²SCAN+rVV10 had the right sign in 3, and was off by 0.45 eV (55%) on average. One reference was measured in supercritical CO₂, and one is our slope through two measured rates. No barrier of a metal precursor, or on a nitride, was checked. As a rough test of energies, one molecule's ligand exchanges in r²SCAN+rVV10 released this share of a whole cycle's measured heat, which includes the film's condensation: 72% for Al₂O₃. RPBE has no dispersion term, so can put a state that dispersion binds, as it does a large adsorbed molecule, far too high. The methods' agreement is therefore also counted without it. A value “on a cluster” is a hybrid's on the slab, corrected to the named method on a cluster that is cut from it, and so isn't independent of that hybrid's."}], "members": [{"member": "α-cristobalite SiO₂(101) with 4.9 single silanols per nm²", "note": "Its own record lists a doubt. Its path starts with a bond already parted, so its barrier may be only a later part's. Its barrier is out of a deeper well, in which a bond has already changed.", "r²SCAN+rVV10": -0.7, "HSE06-D3(BJ)": -0.71, "rev-vdW-DF2": -0.68, "RPBE": -0.38, "ωB97M-V": -0.63}, {"member": "β-Si₃N₄(0001) with 6.0 NH₂ and 6.0 NH per nm²", "r²SCAN+rVV10": -0.4, "CCSD(T) on a cluster": -0.37, "HSE06-D3(BJ)": -0.32, "rev-vdW-DF2": -0.3, "RPBE": 0.3, "ωB97M-V": -0.38}], "agreement": {"margin": 0.03, "all methods but RPBE and CCSD(T) on a cluster": {"on_each_member's_sign": {"agree": 2, "disagree": 0}, "on_each_pair's_order": {"agree": 1, "disagree": 0}}, "all methods": {"on_each_member's_sign": {"agree": 1, "disagree": 1}, "on_each_pair's_order": {"agree": 1, "disagree": 0}}, "HSE06-D3(BJ) against r²SCAN+rVV10": {"on_each_member's_sign": {"agree": 2, "disagree": 0}, "on_each_pair's_order": {"agree": 1, "disagree": 0}, "mean_difference": 0.035, "mean_absolute_difference_as_percent_of_the_mean_size": 8.2, "mean_absolute_difference_in_changes_between_members_as_percent_of_their_mean_size": 30.0}, "rev-vdW-DF2 against r²SCAN+rVV10": {"on_each_member's_sign": {"agree": 2, "disagree": 0}, "on_each_pair's_order": {"agree": 1, "disagree": 0}, "mean_difference": 0.06, "mean_absolute_difference_as_percent_of_the_mean_size": 10.9, "mean_absolute_difference_in_changes_between_members_as_percent_of_their_mean_size": 26.7}, "ωB97M-V against r²SCAN+rVV10": {"on_each_member's_sign": {"agree": 2, "disagree": 0}, "on_each_pair's_order": {"agree": 1, "disagree": 0}, "mean_difference": 0.045, "mean_absolute_difference_as_percent_of_the_mean_size": 8.2, "mean_absolute_difference_in_changes_between_members_as_percent_of_their_mean_size": 16.7}, "RPBE against r²SCAN+rVV10": {"on_each_member's_sign": {"agree": 1, "disagree": 1}, "on_each_pair's_order": {"agree": 1, "disagree": 0}, "mean_difference": 0.51, "mean_absolute_difference_as_percent_of_the_mean_size": 92.7, "mean_absolute_difference_in_changes_between_members_as_percent_of_their_mean_size": 126.7}}}, {"quantity": "the reaction energy, in eV", "methods_and_checks": [{"for": ["α-cristobalite SiO₂(101) with 4.9 single silanols per nm²"], "about": "Plane-wave PAW DFT on slabs in the DFT code, with no zero-point terms. A learned potential proposed the structures, r²SCAN+rVV10 converged them, and any other method is a single point on those. This sort of step missed our check against measurements. Against 4 measured apparent activation energies, of silanes with silica's OH and of water with Al–CH₃, with zero-point terms added, r²SCAN+rVV10 was off by 0.27 eV on average (31% of their mean size), and too low in 2. On the same structures the error was 0.26 eV (30%) in HSE06-D3(BJ), 0.28 eV (33%) in rev-vdW-DF2, 0.48 eV (56%) in RPBE. Of 5 differences over 0.3 eV between those cases, r²SCAN+rVV10 had the right sign in 3, and was off by 0.45 eV (55%) on average. One reference was measured in supercritical CO₂, and one is our slope through two measured rates. No barrier of a metal precursor, or on a nitride, was checked. As a rough test of energies, one molecule's ligand exchanges in r²SCAN+rVV10 released this share of a whole cycle's measured heat, which includes the film's condensation: 72% for Al₂O₃. RPBE has no dispersion term, so can put a state that dispersion binds, as it does a large adsorbed molecule, far too high. The methods' agreement is therefore also counted without it."}, {"for": ["β-Si₃N₄(0001) with 6.0 NH₂ and 6.0 NH per nm²"], "about": "Plane-wave PAW DFT on slabs in the DFT code, with no zero-point terms. A learned potential proposed the structures, r²SCAN+rVV10 converged them, and any other method is a single point on those. This sort of step missed our check against measurements. Against 4 measured apparent activation energies, of silanes with silica's OH and of water with Al–CH₃, with zero-point terms added, r²SCAN+rVV10 was off by 0.27 eV on average (31% of their mean size), and too low in 2. On the same structures the error was 0.26 eV (30%) in HSE06-D3(BJ), 0.28 eV (33%) in rev-vdW-DF2, 0.48 eV (56%) in RPBE. Of 5 differences over 0.3 eV between those cases, r²SCAN+rVV10 had the right sign in 3, and was off by 0.45 eV (55%) on average. One reference was measured in supercritical CO₂, and one is our slope through two measured rates. No barrier of a metal precursor, or on a nitride, was checked. As a rough test of energies, one molecule's ligand exchanges in r²SCAN+rVV10 released this share of a whole cycle's measured heat, which includes the film's condensation: 72% for Al₂O₃. RPBE has no dispersion term, so can put a state that dispersion binds, as it does a large adsorbed molecule, far too high. The methods' agreement is therefore also counted without it. A value “on a cluster” is a hybrid's on the slab, corrected to the named method on a cluster that is cut from it, and so isn't independent of that hybrid's."}], "members": [{"member": "α-cristobalite SiO₂(101) with 4.9 single silanols per nm²", "note": "Its own record lists a doubt. Its path starts with a bond already parted, so its barrier may be only a later part's. Its barrier is out of a deeper well, in which a bond has already changed.", "r²SCAN+rVV10": 0.12, "HSE06-D3(BJ)": 0.08, "rev-vdW-DF2": 0.13, "RPBE": -0.27, "ωB97M-V": 0.09}, {"member": "β-Si₃N₄(0001) with 6.0 NH₂ and 6.0 NH per nm²", "r²SCAN+rVV10": -0.07, "HSE06-D3(BJ)": -0.1, "rev-vdW-DF2": -0.1, "RPBE": -0.53, "ωB97M-V": -0.07}], "agreement": {"margin": 0.03, "all methods but RPBE": {"on_each_member's_sign": {"agree": 2, "disagree": 0}, "on_each_pair's_order": {"agree": 1, "disagree": 0}}, "all methods": {"on_each_member's_sign": {"agree": 1, "disagree": 1}, "on_each_pair's_order": {"agree": 1, "disagree": 0}}, "HSE06-D3(BJ) against r²SCAN+rVV10": {"on_each_member's_sign": {"agree": 2, "disagree": 0}, "on_each_pair's_order": {"agree": 1, "disagree": 0}, "mean_difference": -0.035, "mean_absolute_difference_as_percent_of_the_mean_size": 36.8, "mean_absolute_difference_in_changes_between_members_as_percent_of_their_mean_size": 5.3}, "rev-vdW-DF2 against r²SCAN+rVV10": {"on_each_member's_sign": {"agree": 2, "disagree": 0}, "on_each_pair's_order": {"agree": 1, "disagree": 0}, "mean_difference": -0.01, "mean_absolute_difference_as_percent_of_the_mean_size": 21.1, "mean_absolute_difference_in_changes_between_members_as_percent_of_their_mean_size": 21.1}, "ωB97M-V against r²SCAN+rVV10": {"on_each_member's_sign": {"agree": 2, "disagree": 0}, "on_each_pair's_order": {"agree": 1, "disagree": 0}, "mean_difference": -0.015, "mean_absolute_difference_as_percent_of_the_mean_size": 15.8, "mean_absolute_difference_in_changes_between_members_as_percent_of_their_mean_size": 15.8}, "RPBE against r²SCAN+rVV10": {"on_each_member's_sign": {"agree": 1, "disagree": 1}, "on_each_pair's_order": {"agree": 1, "disagree": 0}, "mean_difference": -0.425, "mean_absolute_difference_as_percent_of_the_mean_size": 447.4, "mean_absolute_difference_in_changes_between_members_as_percent_of_their_mean_size": 36.8}}}]}